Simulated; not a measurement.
{"formula": "ZrPd4Sb", "space_group": "Cmmm", "property": "relaxed structure and formation energy", "method": {"name": "r²SCAN", "program": "dft", "known_error": "On alloys and other crystals with few anions or none in our tests, it missed measured formation enthalpies by 0.05 eV per atom and volumes by 1.5% on average. Its competing phases and elements may have used any of our builds. Put on one zero, their energies agreed within 0.13 meV per atom in nine of ten, but about one magnetic run in fifty ended in another state."}, "notes": ["A learned potential took the relaxation's first steps, and DFT finished it. No distortion of lower symmetry was looked for, except any that an order of spins or orbitals brings, so the crystal may be unstable against one.", "The values with spin–orbit coupling rest on a further run, with no atom moved. All the others leave it out.", "The hull is built from a list of measured and predicted phases of these elements, in the same method. Most of those were relaxed by a learned potential and then loosely by DFT, which in a few left the potential's cell as it was.", "In our tests the cohesive energies of 22 transition metals missed by 0.4 eV per atom on average, and a compound carries its elements' errors in proportion.", "The states at the Fermi level are averaged over about 0.1 eV.", "A label such as Pd1 counts that element's sites, in the structure's order.", "The formation energy is relative to ω-Zr (lower in r²SCAN than its usual form), fcc Pd (ferromagnetic in r²SCAN, unlike the real metal; the moments lower that metal by about 10 meV per Pd atom) and rhombohedral Sb.", "Our list of phases has no other structure of this formula, so none was compared."], "structure": {"cell": {"a": 4.823, "b": 8.677, "c": 4.815}, "sites": [["Zr", "2a", 0, 0, 0], ["Pd", "4i", 0, 0.3364, 0], ["Pd", "4j", 0, 0.1642, 0.5], ["Sb", "2c", 0.5, 0, 0.5]], "relaxed_in": "r²SCAN", "before_relaxation": {"source": "a calculated one from the Alexandria database", "space_group": "Cmmm", "cell": {"a": 4.869, "b": 8.749, "c": 4.851}, "sites": [["Zr", "2a", 0, 0, 0], ["Pd", "4i", 0, 0.3363, 0], ["Pd", "4j", 0, 0.1638, 0.5], ["Sb", "2c", 0.5, 0, 0.5]]}}, "values": {"formation_energy_eV_per_atom": -0.651, "energy_above_hull_meV_per_atom": 56, "cohesive_energy_eV_per_atom": 4.76, "band_gap_eV": 0.0, "states_at_fermi_level_per_eV_per_atom": 0.37, "unenhanced_sommerfeld_coefficient_mJ_per_K2_per_mol_of_atoms": 0.88, "density_g_per_cm3": 10.53, "volume_Å3_per_atom": 16.79, "magnetic_order": "none", "formation_energy_with_spin_orbit_eV_per_atom": -0.644, "band_gap_with_spin_orbit_eV": 0.0, "states_at_fermi_level_with_spin_orbit_per_eV_per_atom": 0.37, "dimensions_of_bonding": 3, "is_polar": false, "nearest_neighbours_Å": {"Pd–Sb": 2.79, "Zr–Pd": 2.8}, "neighbours": {"Zr": "10 Pd (8 at 2.80 and 2 at 2.92 Å) and 4 Sb at 3.41 Å", "Pd1": "2 Sb at 2.79 Å, 3 Zr (2 at 2.80 and 1 at 2.92 Å) and 5 Pd (2 at 2.83 and 3 at 2.84 Å)", "Pd2": "2 Zr at 2.80 Å, 3 Sb (2 at 2.80 and 1 at 2.91 Å) and 5 Pd (4 at 2.83 and 1 at 2.85 Å)", "Sb": "10 Pd (4 at 2.79, 4 at 2.80 and 2 at 2.91 Å) and 4 Zr at 3.41 Å"}, "lowest_mixture_of_other_formulas": [{"formula": "ZrPd3", "space_group": "P6_3/mmc", "share_of_atoms": 0.667, "formation_energy_eV_per_atom": -0.847, "structure_is_from": "the Materials Project"}, {"formula": "PdSb", "space_group": "P6_3/mmc", "share_of_atoms": 0.333, "formation_energy_eV_per_atom": -0.429, "structure_is_from": "the Materials Project"}], "energy_above_that_mixture_meV_per_atom": 56}, "notes_on_the_results": {"notes": ["No lower state came from starting with parallel or opposed spins."]}, "run_times": {"relaxation_and_ground_state": ["The learned potential PET-MAD, first guess at the structure, which DFT may not use (6 atoms): 12 s on 4 vCPUs (AMD EPYC).", "r²SCAN single point, 10 runs: from 6 s (6 atoms, 300 k-points, light settings) to 26 s (12 atoms, 160 k-points, spin-polarised, light settings) on 4 vCPUs (Intel Xeon), summing to 2.1 min.", "r²SCAN single point, 2 runs (12 atoms, spin-polarised, light settings): 10 s (150 k-points) and 24 s (192 k-points) on 16 vCPUs (Intel Xeon).", "r²SCAN relaxation (6 atoms, 448 k-points, 6 steps): 8 s on 16 vCPUs (Intel Xeon).", "r²SCAN single point with band energies (6 atoms, 448 k-points, bands at 335 k-points): 9 s on 16 vCPUs (Intel Xeon).", "r²SCAN single point with density of states (6 atoms, 216 k-points, 1,728-point k-mesh for the density of states): 19 s on 4 vCPUs (Intel Xeon).", "r²SCAN+SOC single point with density of states (6 atoms, 216 k-points, 1,728-point k-mesh for the density of states): 33 s on 16 vCPUs (Intel Xeon).", "Together these used 33 vCPU-minutes."]}}